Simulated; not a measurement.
{"formula": "RbPbCuS2", "space_group": "P2/c", "property": "relaxed structure and formation energy", "method": {"name": "r²SCAN+rVV10", "program": "dft"}, "notes": ["A learned potential took the relaxation's first steps, and DFT finished it. No distortion of lower symmetry was looked for, except any that an order of spins or orbitals brings, so the crystal may be unstable against one.", "The values with spin–orbit coupling rest on a further run, with no atom moved. All the others leave it out. In our tests on four compounds of Pb, formation energies lay 0.12 eV per atom below measured enthalpies on average without the coupling, and 0.03 below with it.", "The hull is built from a list of measured and predicted phases of these elements, in the same method. Most of those were relaxed by a learned potential and then loosely by DFT, which in a few left the potential's cell as it was.", "In our tests the cohesive energies of 22 transition metals missed by 0.4 eV per atom on average, and a compound carries its elements' errors in proportion.", "Without spin–orbit coupling, which lowers free atoms of Tl, Pb, Bi and Po, the cohesive energy is too high.", "The formation energy is relative to bcc Rb, fcc Pb, fcc Cu and orthorhombic S₈.", "Our list of phases has no other structure of this formula, so none was compared.", "r²SCAN+rVV10 puts Cu's and Ag's filled d levels too high, so such a compound's gap is typically 0.6 to 1.1 eV too narrow, and can close.", "With spin–orbit coupling a gap in r²SCAN+rVV10 is usually too narrow, so it needn't be nearer the real one than the gap without."], "values": {"formation_energy_eV_per_atom": -0.728, "energy_above_hull_meV_per_atom": 54, "cohesive_energy_eV_per_atom": 3.57, "band_gap_eV": 1.15, "gap_is_direct": true, "least_direct_gap_eV": 1.15, "density_g_per_cm3": 4.89, "volume_Å3_per_atom": 28.54, "magnetic_order": "none", "formation_energy_with_spin_orbit_eV_per_atom": -0.69, "band_gap_with_spin_orbit_eV": 0.9, "least_direct_gap_with_spin_orbit_eV": 0.9, "dimensions_of_bonding": 3, "is_polar": false, "nearest_neighbours_Å": {"Cu–S": 2.14, "Pb–S": 2.75, "Rb–S": 3.36}, "neighbours": {"Rb": "6 S (2 at 3.36, 2 at 3.38 and 2 at 3.42 Å) [RbS₆ octahedron, angles 86 to 93°]", "Pb": "4 S (2 at 2.75 and 2 at 3.18 Å) and 2 Cu at 2.85 Å [PbS₄, with angles of 92, 105 and 151°]", "Cu": "2 S at 2.14 Å (180° apart) and 2 Pb at 2.85 Å", "S": "1 Cu at 2.14 Å, 2 Pb at 2.75 and 3.18 Å and 3 Rb (1 at 3.36, 1 at 3.38 and 1 at 3.42 Å)"}, "shortest_distances_of_other_pairs_Å": {"Rb–Cu": 3.86}, "lowest_mixture_of_other_formulas": [{"formula": "Rb3Cu4S4", "space_group": "Pbam", "share_of_atoms": 0.44, "formation_energy_eV_per_atom": -0.8, "structure_is_by_analogy": true}, {"formula": "Rb2Pb2S3", "space_group": "C2/c", "share_of_atoms": 0.28, "formation_energy_eV_per_atom": -0.96, "structure_is_from": "OQMD"}, {"formula": "PbS", "space_group": "Fm-3m", "share_of_atoms": 0.24, "formation_energy_eV_per_atom": -0.671, "structure_is_from": "the Materials Project"}, {"formula": "Cu", "share_of_atoms": 0.04}], "energy_above_that_mixture_meV_per_atom": 54}, "structure": {"cell": {"a": 7.705, "b": 4.918, "c": 8.028, "beta": 110.28}, "sites": [["Rb", "2e", 0, 0.2588, 0.25], ["Pb", "2f", 0.5, 0.9102, 0.25], ["Cu", "2b", 0.5, 0.5, 0], ["S", "4g", 0.2713, 0.2507, 0.9975]], "relaxed_in": "r²SCAN+rVV10", "before_relaxation": {"source": "a calculated one from the Alexandria database", "space_group": "P2/c", "cell": {"a": 7.791, "b": 5.083, "c": 8.149, "beta": 109.28}, "sites": [["Rb", "2e", 0, 0.2676, 0.25], ["Pb", "2f", 0.5, 0.9215, 0.25], ["Cu", "2b", 0.5, 0.5, 0], ["S", "4g", 0.2751, 0.2482, 0.994]]}}, "notes_on_the_results": {"notes": ["Through its 4 S, Pb shares edges with 2 Pb. That count leaves out Rb and Cu.", "No moments survive from a start with parallel spins.", "The band gap is direct, at the zone-boundary point k = (0.5, 0, 0). The valence bands are as high at the zone-boundary point k = (0.5, 0.5, 0), to within 0.01 eV. Here k is in the reciprocal axes of the conventional cell."], "on_the_method": {"known_error": "On compounds with a large volume per atom in our tests, it missed measured formation enthalpies by 0.06 eV per atom and volumes by 1.7% on average. Its competing phases and elements may have used any of our builds. Put on one zero, their energies agreed within 0.13 meV per atom in nine of ten, but about one magnetic run in fifty ended in another state."}}, "run_times": {"relaxation_and_ground_state": ["The learned potential PET-MAD, first guess at the structure, which DFT may not use (10 atoms): 16 s on 4 vCPUs (AMD EPYC).", "r²SCAN+rVV10 single point, 2 runs (10 atoms): 7 s (24 k-points) and 18 s (36 k-points, spin-polarised) on 4 vCPUs (Intel Xeon).", "r²SCAN+rVV10 single point (10 atoms, 144 k-points): 7 s on 16 vCPUs (Intel Xeon).", "r²SCAN+rVV10 relaxation (10 atoms, 36 k-points, 6 steps): 10 s on 16 vCPUs (Intel Xeon).", "r²SCAN+rVV10 single point with band energies (10 atoms, 36 k-points, bands at 98 k-points): 10 s on 16 vCPUs (Intel Xeon).", "r²SCAN+rVV10 single point with band energies, 2 runs (10 atoms, 36 k-points): 23 s (bands at 22 k-points) and 24 s (bands at 34 k-points) on 4 vCPUs (Intel Xeon).", "r²SCAN+rVV10+SOC single point with band energies, 2 runs (10 atoms, 24 k-points): 12 s (with a search for the band edges over many further k-points) and 14 s (bands at 13 k-points) on 16 vCPUs (Intel Xeon).", "Together these used 20 vCPU-minutes."]}}